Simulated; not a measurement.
{"formula": "Cs2MgGeTe4", "space_group": "I-42m", "property": "refractive index and optical absorption", "method": {"name": "r²SCAN+rVV10 by independent particles, moved to HSE06's gap, without excitons, local fields, phonons or spin–orbit coupling", "program": "dft", "known_error": "In our tests on 54 crystals with direct gaps over 1.2 eV, it missed the refractive index measured below the gap by 3% on average, while Abbe numbers were about a quarter too high, and absorption near the edge was often only half the measured."}, "notes": ["If p, d or f levels of Te form a band edge, spin–orbit coupling mixes them, which can brighten a weak or forbidden transition, though not one that parity forbids.", "The onsets share the error of HSE06's gap. In our tests on 150 semiconductors to which it gave 1 to 4 eV, HSE06 missed the measured gap by 0.3 eV on average, and was up to about 1 eV too narrow in ionic ones.", "Coordinates of k are in the reciprocal axes of the conventional cell.", "The remaining notes are on the crystal's structure and ground state.", "Without spin–orbit coupling, a narrow gap in r²SCAN+rVV10 of a compound of Sb, Te, Hg or Tl can be too wide as well as too narrow.", "With spin–orbit coupling a gap in r²SCAN+rVV10 is usually too narrow, so it needn't be nearer the real one than the gap without."], "caution": "Some of these results are doubtful; see the notes after them.", "values": {"refractive_index_at_long_wavelengths": 2.42, "electronic_permittivity": 5.85, "refractive_index_at_589_nm": 2.72, "refractive_index_at_589_nm_by_polarisation": {"across c": 2.65, "along c": 2.87}, "birefringence_at_long_wavelengths": 0.177, "birefringence_at_589_nm": 0.225, "abbe_number": null, "onset_of_direct_absorption_at_1_per_μm_eV": 2.34, "onset_above_band_gap_eV": 0.71, "onset_of_direct_absorption_at_10_per_μm_eV": 2.6, "direct_absorption_at_589_nm_per_μm": 0.043, "efficiency_of_an_ideal_solar_cell_0.5_μm_thick_by_direct_absorption_percent": 10.8}, "structure": {"cell": {"a": 9.08, "c": 7.295}, "sites": [["Cs", "4c", 0, 0.5, 0], ["Mg", "2a", 0, 0, 0], ["Ge", "2b", 0, 0, 0.5], ["Te", "8i", 0.1576, 0.1576, 0.2725]], "relaxed_in": "r²SCAN+rVV10", "starting_structure": "a calculated one from the Alexandria database"}, "ground_state": {"method": "r²SCAN+rVV10", "program": "dft", "energy_above_hull_meV_per_atom": 4, "magnetic_order": "none"}, "notes_on_the_results": {"notes": ["Every transition is moved up by 0.52 eV, which makes the least direct gap 1.94 eV, as in HSE06. The band gap in HSE06 is 1.63 eV, and without phonons nothing is absorbed between the two.", "The transition across r²SCAN+rVV10's least direct gap, at the zone-boundary point k = (1, 0, 0), is forbidden or nearly so: its Kane energy 2|p|²/m is under 0.01 eV. The first transition at that point whose mean Kane energy is 1 eV or more lies 2.04 eV higher.", "Direct absorption that is under 1 per μm, but can still matter in a thick piece, begins at the least direct gap of 1.94 eV.", "The polarisations' onsets lie close together: their spread, from where one reaches 1 per μm to where all do, is 0.05 eV.", "Up to 9 eV, the mean ε₂, smoothed by 0.1 eV, has peaks of 4.6 at 2.8 eV, 10 at 4.8 eV and 9.2 at 6.3 eV.", "Light of 589 nm lies above the direct gap, so the index there is the real part of a complex one, which we haven't tested and which can change fast with the wavelength. The mean index rises by 0.5817 from 656 to 486 nm, for an Abbe number of 3.0, which doesn't count, since the crystal absorbs at or near those wavelengths.", "Sunlight (AM1.5G) offers 24.6 mA/cm² above the band gap of 1.63 eV, of which a film 500 nm thick on a mirror, with no reflection at its front, absorbs 9.0 by direct transitions. With only the radiative loss of a perfect absorber with that gap, a film's efficiency would be 10.8%. With so indirect a gap a real film also absorbs with a phonon's help, as silicon does, and could be far more efficient.", "Spin–orbit coupling, which is left out, narrows the band gap by 0.29 eV, but hardly changes the least direct one."]}, "run_times": {"this_property": ["HSE06 single point with band energies (8 atoms, 45 k-points, bands at 3 k-points): 31 s on 16 vCPUs (Intel Xeon).", "r²SCAN+rVV10 single point with independent-particle optics (8 atoms, 4×4×4 k-mesh, 104 bands, k·p interpolation between the k-points): 91 s on 4 vCPUs (Intel Xeon).", "r²SCAN+rVV10 single point with independent-particle optics (8 atoms, 4×4×4 k-mesh, 1 k-point for the optics, 15 empty bands): 43 s on 4 vCPUs (Intel Xeon).", "Together these used 17 vCPU-minutes."]}}